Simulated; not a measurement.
{"formula": "Ba3Sc2Cr2As2O5", "space_group": "I4/mmm", "property": "vacancy", "of": {"defect": "O vacancy", "site": ["O", "8g", 0, 0.5, 0.0777], "charge": 0}, "method": {"name": "r²SCAN supercell, relaxed in a fixed cell", "program": "dft", "known_error": "In 25 pure metals the vacancy's energy was 0.3 eV from the measured one on average and up to 1.1 eV off, and O's in twelve oxides 0.8 eV and up to 1.9; no alloy or metallic compound was checked, and of magnetic compounds only two oxides, whose O vacancies were 0.3 and 0.9 eV too high."}, "notes": ["It is in an antiferromagnetic supercell of 70 atoms that repeats every 9.3 Å.", "In the compound the chemical potential of O is at most its element's, and wherever it is lower, the vacancy costs less by as much.", "An element's sites are numbered in the order in which the structure lists them.", "The remaining notes are on the crystal's structure and ground state.", "Without a U, r²SCAN can turn an insulating oxide or halide with moments into a metal.", "r²SCAN can give a metal moments that are too large, or that the real one lacks, and can choose the wrong order."], "structure": {"cell": {"a": 4.157, "c": 29.087}, "sites": [["Ba", "2a", 0, 0, 0], ["Ba", "4e", 0, 0, 0.1365], ["Sc", "4e", 0, 0, 0.4319], ["Cr", "4d", 0, 0.5, 0.25], ["As", "4e", 0, 0, 0.3014], ["O", "2b", 0, 0, 0.5], ["O", "8g", 0, 0.5, 0.0777]], "relaxed_in": "r²SCAN", "starting_structure": "a calculated one from the Open Quantum Materials Database"}, "values": {"formation_energy_with_its_atom_put_in_its_element_eV": 5.17, "the_same_with_no_atom_moved_eV": 6.22, "element_as": "O₂ molecules", "change_of_net_moment_muB": 0.0}, "ground_state": {"method": "r²SCAN", "program": "dft", "energy_above_hull_meV_per_atom": 0, "magnetic_order": "antiferromagnetic"}, "notes_on_the_results": {"notes": ["Of the sites that DFT relaxed, the cheapest is O2.", "Relaxing moves the nearest atoms: 2 Sc by 0.24 Å outwards.", "A learned potential (PET-OMat) gave DFT its first guesses, and found no other low minimum by pushing the atoms around this vacancy. Also relaxed: O1, 0.99 eV higher (its largest move is O's 0.11 Å). That comparison is only on the relaxation's coarser k-points."]}, "run_times": {"this_property": ["The learned potential PET-OMat, relaxations of a supercell with a vacancy (69 atoms, 2 defect positions): 44 s on 16 vCPUs (AMD EPYC).", "r²SCAN relaxation in a fixed cell, 3 runs (18 k-points, spin-polarised): from 3.3 min (70 atoms, 6 steps) to 4.7 min (69 atoms, 8 steps) on 16 vCPUs (AMD EPYC), summing to 12 min.", "r²SCAN single point, 3 runs (spin-polarised): from 1.8 min to 2.7 min (both of those: 69 atoms, 18 k-points) on 16 vCPUs (AMD EPYC), summing to 6.5 min.", "r²SCAN single point (14 atoms, 90 k-points, spin-polarised): 73 s on 4 vCPUs (AMD EPYC).", "r²SCAN single point (69 atoms, 120 k-points, spin-polarised): 6.1 min on 32 vCPUs (AMD EPYC).", "Together these used 8.5 vCPU-hours.", "Its runs, timed or not, include those on the perfect crystal, but not any shared ones behind its element's energy."]}}